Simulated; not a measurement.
{"formula": "Y6VBi2", "space_group": "P-62m", "property": "plasma frequency and Fermi velocity", "method": {"name": "r²SCAN+rVV10", "program": "The DFT code and BoltzTraP2 26.3.1", "known_error": "In our tests on 28 metals, its plasma frequencies missed the measured ones by 13% in the median and were mostly too high, most of all in the magnets Fe and FeSn, at 1.7 and 2.6 times the measured."}, "notes": ["BoltzTraP2 interpolated the bands from 176 irreducible k-points. The sums over the Fermi surface are at 300 K, without spin–orbit coupling. The plasma frequency is Drude's, unscreened. All electrons are taken to have one mean free path λ, which isn't calculated. Correlations that make electrons heavier are left out.", "These are the figures of the magnetic order that is given, and can change much with that order.", "The remaining notes are on the crystal's structure and ground state.", "r²SCAN+rVV10 can give a metal moments that are too large, or that the real one lacks, and can choose the wrong order."], "values": {"plasma_frequency_eV": 1.64, "rms_fermi_velocity_1e5_m_per_s": 2.33, "resistivity_times_mean_free_path_1e-16_ohm_m2": 45.9, "lowest_plasma_frequency_eV": 1.16, "highest_plasma_frequency_eV": 2.32, "resistivity_times_mean_free_path_along_best_axis_1e-16_ohm_m2": 24.5, "resistivity_times_mean_free_path_along_worst_axis_1e-16_ohm_m2": 81.5, "spin_polarisation_of_current_percent": -37}, "structure": {"cell": {"a": 8.372, "c": 4.311}, "sites": [["Y", "3f", 0.4028, 0, 0], ["Y", "3g", 0.7565, 0, 0.5], ["V", "1a", 0, 0, 0], ["Bi", "2d", "1/3", "2/3", 0.5]], "relaxed_in": "r²SCAN+rVV10", "starting_structure": "a calculated one from the Alexandria database"}, "ground_state": {"method": "r²SCAN+rVV10", "program": "dft", "energy_above_hull_meV_per_atom": 15, "magnetic_order": "ferrimagnetic"}, "notes_on_the_results": {"notes": ["The plasma frequency is 1.16 eV in the ab plane and 2.32 along c, with a root mean square of 1.64.", "The resistivity times λ is 81.5 × 10⁻¹⁶ Ω m² in the ab plane and 24.5 along c, with a harmonic mean of 45.9.", "The mean plasma frequency is 0.92 eV for the majority spin and 1.36 eV for the minority spin, which add in squares. In these sums the two spins have 0.11 and 0.44 states per eV and atom, with root-mean-square velocities of 2.93 and 2.15 × 10⁵ m/s. With one relaxation time, the current's spin polarisation is 37%, in favour of the minority spin."]}, "run_times": {"this_property": ["r²SCAN+rVV10 single point with band energies, 5 runs (9 atoms, 432 k-points, spin-polarised): from 22 s (bands at 80 k-points) to 53 s (bands at 320 k-points) on 16 vCPUs (AMD EPYC), summing to 3.1 min.", "BoltzTraP2, band interpolation and Boltzmann transport, 3 runs (9 atoms, 11 bands): from 3 s (80 irreducible k-points) to 4 s (176 irreducible k-points) on 4 vCPUs (AMD EPYC), summing to 11 s.", "Together these used 50 vCPU-minutes."]}}